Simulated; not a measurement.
{"formula": "SnWO4", "space_group": "P2_1/c", "property": "orbital make-up of the electronic states", "method": {"name": "r²SCAN, with Löwdin's projections of the states", "program": "our DFT code", "known_error": "In our tests on 61 crystals, our DFT code and VASP agreed within 0.05 eV on a centre and 1 point on a share nine times in ten, but another choice of orbitals often changes a share by 10 to 60% of itself, and typically moves a centre by 0.1 eV, or by 0.3 for an early metal's d and 0.7 for a metal's p."}, "notes": ["Our DFT code projects the states on free atoms' orbitals, made orthogonal by Löwdin's method, and our own script averages over energy, so counts and shares are approximate.", "A shell's centre is the mean energy of the middle 80% of its filled states, over all its element's atoms, and its marks are the means around their 10% and 90% points. Its count includes its share of the bonds, so a formally empty shell has one too.", "What a shell has below the lowest energy that is counted, as in the 2s bands of N, O and F, is left out, so its count can be short.", "Energies are from the valence-band top, and states are counted down to −12 eV, or −17 for Sn 5s. A shell may have gaps between its marks, so its centre is a mean and needn't be a level. Weight in a distant band can pull a mark far out, and the centre too.", "The shares of the highest filled and the lowest empty state are means over any states that are degenerate with them. Those within 0.3 eV can differ, since a flatter band nearby can outweigh that state.", "The rest of the states lies in shells that aren't named, such as most elements' outer s, or in no orbital, as between the atoms. Most metals' empty p shells aren't projected on, so their neighbours' counts and shares take in part of that weight.", "These states are calculated without spin–orbit coupling, which would split Sn 5p and W 5d.", "The remaining notes are on the crystal's structure and ground state.", "The gap in r²SCAN is typically 20 to 30% too narrow, by our tests."], "structure": {"cell": {"a": 5.467, "b": 4.932, "c": 13.456, "beta": 104.78}, "sites": [["Sn", "4e", 0.1793, 0.2396, 0.1568], ["W", "4e", 0.3775, 0.2427, 0.9253], ["O", "4e", 0.0769, 0.1072, 0.371], ["O", "4e", 0.2753, 0.5471, 0.4927], ["O", "4e", 0.4032, 0.0558, 0.5701], ["O", "4e", 0.4225, 0.0958, 0.8082]], "relaxed_in": "r²SCAN", "starting_structure": "a guess, made by putting other elements into another crystal's structure, and relaxing or resizing it with learned potentials"}, "values": {"filled_shells": {"Sn 5s": {"electrons_per_atom": 1.7, "centre_eV": -3.46, "lower_mark_eV": -7.6, "upper_mark_eV": -0.3}, "Sn 5p": {"electrons_per_atom": 0.9, "centre_eV": -3.74, "lower_mark_eV": -6.3, "upper_mark_eV": -0.5}, "W 5d": {"electrons_per_atom": 3.1, "centre_eV": -5.24, "lower_mark_eV": -6.9, "upper_mark_eV": -2.8}, "O 2p": {"electrons_per_atom": 4.8, "centre_eV": -3.7, "lower_mark_eV": -6.4, "upper_mark_eV": -1.8}}, "shares_within_0.3_eV_of_the_valence_band_top_percent": {"O 2p": 42, "Sn 5s": 39, "Sn 5p": 10, "W 5d": 6, "the rest": 3}, "shares_within_0.3_eV_of_the_conduction_band_bottom_percent": {"W 5d": 65, "O 2p": 20, "Sn 5p": 11, "the rest": 4}, "shares_of_the_highest_filled_state_percent": {"O 2p": 45, "Sn 5s": 34, "Sn 5p": 11, "W 5d": 7, "the rest": 3}, "shares_of_the_lowest_empty_state_percent": {"W 5d": 61, "O 2p": 18, "Sn 5p": 17, "the rest": 4}}, "ground_state": {"method": "r²SCAN", "program": "our DFT code", "energy_above_hull_meV_per_atom": 26, "magnetic_order": "none"}, "notes_on_the_results": {"notes": ["The remaining notes are on the crystal's structure and ground state.", "Another structure of this formula, a measured one (COD 9007595) in space group Pnna, lies 24 meV per atom below the crystal."]}, "run_times": {"this_property": ["Our DFT code, r²SCAN single point with density of states (24 atoms, 75 k-points, 550-point k-mesh for the density of states): 49 s on 16 vCPUs (AMD EPYC)."]}}